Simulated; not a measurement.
{"formula": "LaGa3(BO3)4", "space_group": "R32", "property": "piezoelectric response", "method": {"name": "r²SCAN, from the Berry phases and stresses of strained cells, the Born charges and the vibrations at Γ, at 0 K", "program": "dft", "known_error": "In our tests of r²SCAN on three crystals like wurtzite, d₃₃ was 2 to 20% from the measured one, and a soft crystal's coefficients, or those whose electrons' and atoms' parts largely cancel, can be much further off."}, "notes": ["The coefficients are the independent ones of one domain, in Voigt's notation, with x along a and y in the plane of a and b. e is for a held strain, and d for a free crystal. Both change sign in the inverted crystal.", "The remaining notes are on the crystal's structure and ground state.", "The gap in r²SCAN is typically 20 to 30% too narrow, by our tests."], "caution": "Some of these results are doubtful; see the notes after them.", "values": {"largest_longitudinal_e_C_per_m2": 1.04, "largest_longitudinal_d_pC_per_N": 9.5, "largest_shear_d_pC_per_N": 20.5, "size_of_hydrostatic_d_pC_per_N": 0.0, "largest_longitudinal_g_mV_m_per_N": 75.5, "largest_thickness_coupling_k2_percent": 3.0, "largest_shear_thickness_coupling_k2_percent": 14.6, "largest_clamped_film_e31f_C_per_m2": 1.79, "largest_harvesting_figure_GPa": 30.4, "e_C_per_m2": {"e11": 1.04, "e14": -0.32}, "d_pC_per_N": {"d11": 9.5, "d14": -11.2}, "elastic_constants_GPa": {"C11": 341, "C12": 212, "C13": 113, "C33": 222, "C44": 56.1, "C14": 16.1}}, "structure": {"cell": {"a": 9.532, "c": 7.557}, "sites": [["La", "3a", 0, 0, 0], ["Ga", "9d", 0.553, 0, 0], ["B", "3b", 0, 0, 0.5], ["B", "9e", 0.4433, 0, 0.5], ["O", "9e", 0.5891, 0, 0.5], ["O", "9e", 0.8544, 0, 0.5], ["O", "18f", 0.0289, 0.2179, 0.1903]], "relaxed_in": "r²SCAN", "starting_structure": "a calculated one from the Alexandria database"}, "ground_state": {"method": "r²SCAN", "program": "dft", "energy_above_hull_meV_per_atom": 12, "magnetic_order": "none"}, "notes_on_the_results": {"notes": ["The longitudinal e is largest in size along a, at +1.04 C/m². Of that, −0.27 comes from the electrons with the atoms held, and +1.31 from the atoms' shifts, to which the vibration at 88 cm⁻¹ (56% La, 21% O and 21% Ga, by kinetic energy) gives +0.89.", "A plate's most nearly longitudinal thickness vibration has a coupling k² of up to 3.0%, with the plate's normal along a. Along it, the stiffness against stretching is 341 GPa. A shear thickness vibration's k² is up to 14.6%, with the normal along (x, y, z) = (0.00, −1.00, 0.07). Its motion is along (x, y, z) = (1.00, 0.00, 0.00), with an e of 1.06 C/m² in size and a stiffness at zero field of 62.4 GPa.", "In a film that its substrate holds in the plane, the transverse coefficient e₃₁,f, which is the charge on its faces for a stretch in the plane, is up to 1.79 C/m² in size, with the film's normal along a. With that normal, e₃₁,f is −1.79 C/m² for a stretch along (x, y, z) = (0.00, 0.97, 0.25), against −0.25 for one across that. Of the −1.79, +0.43 comes from the electrons with the atoms held, and −2.22 from the atoms' shifts, to which the vibration at 88 cm⁻¹ (56% La, 21% O and 21% Ga, by kinetic energy) gives −1.50. The harvesting figure e₃₁,f²/ε is up to 30.4 GPa, with the normal along a.", "In size, the largest longitudinal d is 9.5 pC/N, along a. The largest voltage coefficient g of a plate with electrodes on its faces, which is d over the free crystal's permittivity, both along its normal, is 75.5 mV m/N, along a. The largest shear coefficient of any cut is 20.5 pC/N in size, with the field along (x, y, z) = (0.00, −0.96, 0.26), and the shear in a plane that contains the field. The crystal isn't polar, so an equal pressure on all sides gives no polarisation.", "The lowest vibration at Γ, at 17 cm⁻¹, is too near zero to tell whether the crystal would distort."]}, "run_times": {"this_property": ["r²SCAN DFPT Γ-point phonons, permittivity and Born charges with their ground state (20 atoms, 54 k-points, further k-points of its own for the field's response): 39 s on 16 vCPUs (AMD EPYC).", "r²SCAN single point with Berry-phase polarisation, 5 runs (20 atoms, 4×4×4 k-mesh): 11 to 30 s each on 4 vCPUs (AMD EPYC), summing to 91 s.", "Together these used 16 vCPU-minutes."]}}